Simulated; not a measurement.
{"formula": "ZnS", "space_group": "R3m", "property": "orbital make-up of the electronic states", "method": {"name": "r²SCAN, with Löwdin's projections of the states", "program": "our DFT code", "known_error": "In our tests on 61 crystals, our DFT code and VASP agreed within 0.05 eV on a centre and 1 point on a share nine times in ten, but another choice of orbitals often changes a share by 10 to 60% of itself, and typically moves a centre by 0.1 eV, or by 0.3 for an early metal's d and 0.7 for a metal's p."}, "notes": ["Our DFT code projects the states on free atoms' orbitals, made orthogonal by Löwdin's method, and our own script averages over energy, so counts and shares are approximate.", "A shell's centre is the mean energy of the middle 80% of its filled states, over all its element's atoms, and its marks are the means around their 10% and 90% points. Its count includes its share of the bonds, so a formally empty shell has one too.", "In our tests against measurement (in arXiv:1505.05245 and arXiv:2007.11150), r²SCAN put the d states of Zn and Cd 1.6 to 3.2 eV too high.", "Energies are from the valence-band top, and states are counted down to −17 eV. A shell may have gaps between its marks, so its centre is a mean and needn't be a level. Weight in a distant band can pull a mark far out, and the centre too.", "The shares of the highest filled and the lowest empty state are means over any states that are degenerate with them. Those within 0.3 eV can differ, since a flatter band nearby can outweigh that state.", "The remaining notes are on the crystal's structure and ground state.", "The gap in r²SCAN is typically 20 to 30% too narrow, by our tests."], "caution": "Some of these results are doubtful; see the notes after them.", "structure": {"cell": {"a": 3.81, "c": 168.164}, "sites": [["Zn", "3a", 0, 0, 0], ["Zn", "3a", 0, 0, 0.0371], ["Zn", "3a", 0, 0, 0.0741], ["Zn", "3a", 0, 0, 0.1297], ["Zn", "3a", 0, 0, 0.1852], ["Zn", "3a", 0, 0, 0.2408], ["Zn", "3a", 0, 0, 0.2963], ["Zn", "3a", 0, 0, 0.3519], ["Zn", "3a", 0, 0, 0.426], ["Zn", "3a", 0, 0, 0.4815], ["Zn", "3a", 0, 0, 0.5556], ["Zn", "3a", 0, 0, 0.5926], ["Zn", "3a", 0, 0, 0.6482], ["Zn", "3a", 0, 0, 0.7223], ["Zn", "3a", 0, 0, 0.7778], ["Zn", "3a", 0, 0, 0.8333], ["Zn", "3a", 0, 0, 0.8704], ["Zn", "3a", 0, 0, 0.9445], ["S", "3a", 0, 0, 0.0139], ["S", "3a", 0, 0, 0.0509], ["S", "3a", 0, 0, 0.088], ["S", "3a", 0, 0, 0.1435], ["S", "3a", 0, 0, 0.1991], ["S", "3a", 0, 0, 0.2547], ["S", "3a", 0, 0, 0.3102], ["S", "3a", 0, 0, 0.3658], ["S", "3a", 0, 0, 0.4398], ["S", "3a", 0, 0, 0.4954], ["S", "3a", 0, 0, 0.5694], ["S", "3a", 0, 0, 0.6065], ["S", "3a", 0, 0, 0.662], ["S", "3a", 0, 0, 0.7362], ["S", "3a", 0, 0, 0.7917], ["S", "3a", 0, 0, 0.8472], ["S", "3a", 0, 0, 0.8843], ["S", "3a", 0, 0, 0.9584]], "relaxed_in": "r²SCAN", "starting_structure": "a calculated one from the Materials Project"}, "values": {"filled_shells": {"Zn 3d": {"electrons_per_atom": 10.0, "centre_eV": -6.13, "lower_mark_eV": -6.5, "upper_mark_eV": -5.2}, "S 3p": {"electrons_per_atom": 5.2, "centre_eV": -2.62, "lower_mark_eV": -5.8, "upper_mark_eV": -0.8}}, "shares_within_0.3_eV_of_the_valence_band_top_percent": {"S 3p": 88, "Zn 3d": 10, "the rest": 2}, "shares_within_0.3_eV_of_the_conduction_band_bottom_percent": {"S 3p": 5, "the rest": 95}, "shares_of_the_highest_filled_state_percent": {"S 3p": 89, "Zn 3d": 10, "the rest": 1}, "shares_of_the_lowest_empty_state_percent": {"the rest": 100}}, "ground_state": {"method": "r²SCAN", "program": "our DFT code", "energy_above_hull_meV_per_atom": 0, "magnetic_order": "none"}, "notes_on_the_results": {"notes": ["The rest of the states lies in shells that aren't named, such as most elements' outer s, or in no orbital, as between the atoms. At the conduction-band bottom it is so large that the named shells are a poor description. Most metals' empty p shells aren't projected on, so their neighbours' counts and shares take in part of that weight."]}, "run_times": {"this_property": ["Our DFT code, r²SCAN single point with density of states (36 atoms, 8×8×8 k-mesh, 17×17×17 k-mesh for the density of states): 16 min on 16 vCPUs (AMD EPYC)."]}}